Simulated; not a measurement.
{"formula": "ScNiGaN", "space_group": "P4/nmm", "property": "relaxed structure and formation energy", "method": {"name": "r²SCAN", "program": "dft", "known_error": "On compounds other than oxides and halides in our tests, it missed measured formation enthalpies by 0.06 eV per atom and volumes by 1.6% on average. Its competing phases and elements may have used any of our builds. Put on one zero, their energies agreed within 0.13 meV per atom in nine of ten, but about one magnetic run in fifty ended in another state."}, "notes": ["The hull is built from a list of measured and predicted phases of these elements, in the same method. Most of those were relaxed by a learned potential and then loosely by DFT, which in a few left the potential's cell as it was.", "In our tests the cohesive energies of 22 transition metals missed by 0.4 eV per atom on average, and a compound carries its elements' errors in proportion.", "The states at the Fermi level are averaged over about 0.1 eV.", "Our list of phases has no other structure of this formula, so none was compared."], "caution": "Some of these results are doubtful; see the notes after them.", "structure": {"origin_choice": 2, "cell": {"a": 3.341, "c": 9.269}, "sites": [["Sc", "2c", 0.25, 0.25, 0.3842], ["Ni", "2a", 0.75, 0.25, 0], ["Ga", "2c", 0.25, 0.25, 0.8226], ["N", "2c", 0.25, 0.25, 0.61]], "relaxed_in": "r²SCAN", "before_relaxation": {"source": "a guess, made by putting other elements into a structure that a learned potential had relaxed, and scaling its cell", "space_group": "P4/nmm", "origin_choice": 2, "cell": {"a": 3.604, "c": 7.91}, "sites": [["Sc", "2c", 0.25, 0.25, 0.3421], ["Ni", "2a", 0.75, 0.25, 0], ["Ga", "2c", 0.25, 0.25, 0.8325], ["N", "2c", 0.25, 0.25, 0.6341]]}}, "values": {"formation_energy_eV_per_atom": -0.927, "energy_above_hull_meV_per_atom": 364, "cohesive_energy_eV_per_atom": 5.0, "band_gap_eV": 0.0, "states_at_fermi_level_per_eV_per_atom": 0.35, "unenhanced_sommerfeld_coefficient_mJ_per_K2_per_mol_of_atoms": 0.82, "density_g_per_cm3": 6.02, "volume_Å3_per_atom": 12.93, "magnetic_order": "none", "dimensions_of_bonding": 3, "is_polar": false, "nearest_neighbours_Å": {"Ga–N": 1.97, "Sc–N": 2.09, "Ni–Ga": 2.34}, "neighbours": {"Sc": "5 N (1 at 2.09 and 4 at 2.36 Å), 4 Ga at 3.04 Å and 8 Sc (4 at 3.19 and 4 at 3.34 Å)", "Ni": "4 Ga at 2.34 Å and 4 Ni at 2.36 Å", "Ga": "1 N at 1.97 Å, 4 Ni at 2.34 Å and 4 Sc at 3.04 Å", "N": "1 Ga at 1.97 Å and 5 Sc (1 at 2.09 and 4 at 2.36 Å) [NGaSc₅ octahedron, uneven bonds]"}, "shortest_distances_of_other_pairs_Å": {"Ga–Ga": 3.34, "Sc–Ni": 3.93}, "lowest_mixture_of_other_formulas": [{"formula": "NiGa", "space_group": "P6/mmm", "share_of_atoms": 0.5, "formation_energy_eV_per_atom": -0.402, "structure_is_by_analogy": true}, {"formula": "ScN", "space_group": "Fm-3m", "share_of_atoms": 0.5, "formation_energy_eV_per_atom": -2.18, "structure_is_from": "the Materials Project"}], "energy_above_that_mixture_meV_per_atom": 364}, "notes_on_the_results": {"notes": ["DFT reaches this structure both by itself and after a learned potential has taken the relaxation's first steps. No distortion of lower symmetry was looked for, except any that an order of spins or orbitals brings, so the crystal may be unstable against one.", "The crystal's relaxation moved far from the starting structure.", "Through its 5 N, Sc shares edges with 8 Sc, and corners with 4 Sc (Sc–N–Sc 177°). That count leaves out Ni and Ga.", "The formation energy is relative to hcp Sc (ferromagnetic in r²SCAN, unlike the real metal; the moments lower that metal by about 40 meV per Sc atom), ferromagnetic fcc Ni, α-Ga and N₂ molecules.", "The NiGa in the mixture lies 41 meV per atom below a measured form, which is in space group Pm-3m (COD 1523760).", "No lower state came from starting with parallel or opposed spins. The first, coarse run had moments, which died in the relaxation."]}, "run_times": {"relaxation_and_ground_state": ["The learned potential PET-OMat, first guess at the structure, which DFT may not use (8 atoms): 7 s on 4 vCPUs (AMD EPYC).", "r²SCAN single point, 11 runs: from 5 s (8 atoms, 324 k-points, light settings) to 31 s (16 atoms, 162 k-points, spin-polarised, light settings) on 4 vCPUs (AMD EPYC), summing to 2.1 min.", "r²SCAN single point, 2 runs (16 atoms, spin-polarised, light settings): 10 s (192 k-points) and 15 s (200 k-points) on 16 vCPUs (AMD EPYC).", "r²SCAN relaxation, 2 runs (8 atoms, 384 k-points, spin-polarised, 6 steps): 11 s each on 16 vCPUs (AMD EPYC).", "r²SCAN relaxation, 2 runs (8 atoms): 8 s (128 k-points, 3 steps) and 16 s (144 k-points, 7 steps) on 4 vCPUs (AMD EPYC).", "r²SCAN single point with band energies (8 atoms, 432 k-points, bands at 205 k-points): 18 s on 4 vCPUs (AMD EPYC).", "Together these used 24 vCPU-minutes."]}}